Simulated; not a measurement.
{"formula": "BaNiIn4", "space_group": "Pmma", "property": "orbital make-up of the electronic states", "method": {"name": "r²SCAN, with Löwdin's projections of the states", "program": "our DFT code", "known_error": "In our tests on 61 crystals, our DFT code and VASP agreed within 0.05 eV on a centre and 1 point on a share nine times in ten, but another choice of orbitals often changes a share by 10 to 60% of itself, and typically moves a centre by 0.1 eV, or by 0.3 for an early metal's d and 0.7 for a metal's p."}, "notes": ["Our DFT code projects the states on free atoms' orbitals, made orthogonal by Löwdin's method, and our own script averages over energy, so counts and shares are approximate.", "A shell's centre is the mean energy of the middle 80% of its filled states, over all its element's atoms, and its marks are the means around their 10% and 90% points. Its count includes its share of the bonds, so a formally empty shell has one too.", "Energies are from the Fermi level, and states are counted down to −12 eV, or −17 for Ba 5p, In 5s and In 5p. A shell may have gaps between its marks, so its centre is a mean and needn't be a level. Weight in a distant band can pull a mark far out, and the centre too.", "Densities of states are of both spins, and are converged to about 5%, except beside narrow peaks and in dips. Those at the Fermi level are averaged over about 0.1 eV, so beside a steep edge they take in its tail.", "The rest of the states lies in shells that aren't named, such as most elements' outer s, or in no orbital, as between the atoms. Most metals' empty p shells aren't projected on, so their neighbours' counts and shares take in part of that weight.", "The empty d shell of Ba is projected on for the shares, and not for the counts.", "The d shell of Ba is wide enough to take in part of the neighbours' states, so its weight at the Fermi level can be too high.", "These states are calculated without spin–orbit coupling, which would split Ba 5p and In 5p."], "structure": {"cell": {"a": 8.546, "b": 4.331, "c": 8.285}, "sites": [["Ba", "2e", 0.25, 0, 0.4069], ["Ni", "2e", 0.25, 0, 0.8368], ["In", "2a", 0, 0, 0], ["In", "2f", 0.25, 0.5, 0.0627], ["In", "4j", 0.0725, 0.5, 0.7238]], "relaxed_in": "r²SCAN", "starting_structure": "a calculated one from the Alexandria database"}, "values": {"filled_shells": {"Ba 5p": {"electrons_per_atom": 5.9, "centre_eV": -14.14, "lower_mark_eV": -14.4, "upper_mark_eV": -13.8}, "Ni 3d": {"electrons_per_atom": 8.9, "centre_eV": -1.86, "lower_mark_eV": -2.8, "upper_mark_eV": -1.0}, "In 5s": {"electrons_per_atom": 1.2, "centre_eV": -5.39, "lower_mark_eV": -8.8, "upper_mark_eV": -1.9}, "In 5p": {"electrons_per_atom": 2.2, "centre_eV": -3.05, "lower_mark_eV": -7.9, "upper_mark_eV": -0.7}}, "states_at_the_fermi_level_per_eV_per_atom": 0.34, "mean_states_per_eV_per_atom_in_ranges_from_the_fermi_level": {"−1.5 to 0 eV": 0.6, "−0.3 to 0 eV": 0.32, "0 to 0.3 eV": 0.37, "0 to 1.5 eV": 0.46}, "shares_at_the_fermi_level_percent": {"In 5p": 44, "Ni 3d": 21, "In 5s": 17, "Ba 5d": 14, "the rest": 4}, "states_at_the_fermi_level_per_eV_per_atom_of_its_element": {"Ba 5d": 0.3, "Ni 3d": 0.42, "In 5s": 0.085, "In 5p": 0.23}}, "ground_state": {"method": "r²SCAN", "program": "our DFT code", "energy_above_hull_meV_per_atom": 66, "magnetic_order": "none"}, "notes_on_the_results": {"notes": ["Within 1.5 eV of the Fermi level the density of states, per eV and atom and averaged over about 0.1 eV, is highest (1.00) at the lower end of that range. Within 1.5 eV of the Fermi level it is lowest (0.30) at −0.25 eV."]}, "run_times": {"this_property": ["Our DFT code, r²SCAN single point with density of states, 2 runs (12 atoms, 160 k-points, 960-point k-mesh for the density of states): 32 to 47 s each on 16 vCPUs.", "Of these, the runs added for the analysis of the shells (methods run: r²SCAN) used 13 vCPU-minutes.", "Of these, the runs added for the analysis of the Fermi level (methods run: r²SCAN) used 8.5 vCPU-minutes.", "A calculation may also rest on runs that weren't added for it."]}}